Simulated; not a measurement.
{"property": "binding energies and charge levels of a defect pair", "host": "bulk 2H-MoS₂", "formula": "MoS2", "space_group": "P6_3/mmc", "defect": "C on a site of S next to Ti on a site of Mo", "symbol": "C_S–Ti_Mo", "method": "The defects' values and the gaps are calculated by DFT, and not measured. The main ones are the hybrid HSE06's, with r²SCAN's beside them where those were obtained. The program is the DFT code (and for some runs version 0.2.0), a plane-wave PAW code, at 420 eV, with one mean-value k-point in each supercell. In every functional the cell is held at the measured lattice, and the host's sites and the distances between them are r²SCAN's. At each charge r²SCAN relaxed many starts in the small cell (sites, bonds made or broken, spins and random moves), and the best of those in the main cell. HSE06 then relaxed the best few at the charges that might be stable, with further starts where a carrier might settle on one atom. Charged cells have Kumagai and Oba's correction (Phys. Rev. B 89, 195205), by our own code, with the static permittivity. Band edges are the perfect crystal's in the same functional, a hybrid's from a coarse mesh plus r²SCAN's change to a fine one, and they aren't shifted to the measured gap. As a check of the size, r²SCAN's lowest structures were relaxed again in the large cell. There is no spin–orbit coupling, dispersion term or vibrational energy. Each run's spin is collinear and fixed. Open shells with no net spin were tried only on dangling bonds in a covalent crystal, or where some moments had turned over by themselves. Holes on separate anions were mostly tried only with parallel spins, so their net spin is undecided.", "known_error": "Against 60 measured levels of pairs, most of them in Si and none a deep one in an oxide, this method's HSE06 missed by 0.09 eV on average and by at most 0.42, so close levels or spins may be in the wrong order, and 14 of the 60 came out metastable or at or beyond a band's edge. Against 18 measured binding energies HSE06 missed by 0.21 eV on average and by at most 0.74, nearly always binding too strongly. Other functionals' values weren't checked against measurements. Levels in wide-gap oxides and nitrides are probably less sure, since they move with the share of exact exchange. The large cell moved about 95% of r²SCAN's levels and bindings by 0.09 eV or less, though it tends to move a layered host's further. Searching 61 defects again, with three times the random moves, found a lower state in HSE06 for 5 of them, by 0.2 to 0.5 eV, and at 7 of 183 stable charges.", "definitions": "The two parts are nearest neighbours of their kinds of site, and an interstitial lies beside its partner or on an atom beside it. A binding energy is the separate parts' energy less the pair's, so it's positive where they attract. At a fixed charge the parts share it in the cheapest way that their counted states allow, which may leave a hole (h⁺) or an electron (e⁻) to the crystal. At a given Fermi level each has its own stable charge, and electrons come and go at that level. A neutral defect is the lowest of its neutral state and its charged ones with their carriers given to the crystal, at the band's edge or self-trapped. Each charge has the lowest sites, shape and spin that were found for it, so a level may join states on unlike sites. Levels are thermodynamic. Stable charges, structures and unlabelled values are HSE06's. A level at or just beyond an edge is of a localised state, and may lie inside the real gap, above all where HSE06's is too narrow. Another functional's values are for the same charges, from its own valence band, and may lie outside its own gap. They're left out where no such state was obtained in it, or its lowest isn't counted. A state isn't counted if a carrier has over 30% of its weight spread on the far half of the atoms, so shallow, hydrogen-like levels are missing, and such a donor or acceptor shows as charged across the gap. Nor is one in which the host breaks down at an extreme charge, by joining its anions with more holes than the parts bring or by further atoms leaving their sites, though most that have a milder charge's shape do count, as do most pairs with v_O at +2. Such states weren't searched in full. A state's energy is its cell's less the perfect cell's, with its electrons exchanged at the valence band's top and no reservoir for its atoms. Its nearest atoms are in Å from its middle. An atom's moment is the spin in its share of the cell, which can be a neighbour's dangling bond's. A small v is a vacancy.", "notes_with_values_in_HSE06_unless_they_name_another_method": [], "band_gap_eV": {"HSE06": 1.44, "r2SCAN": 1.0}, "binding_energies": {"at_fixed_charge": [{"reaction": "C_S(0) + Ti_Mo(0) → C_S–Ti_Mo(0)", "binding_eV": {"HSE06": 0.21, "r2SCAN": -0.06, "r2SCAN_in_the_large_cell": -0.07}}, {"reaction": "C_S(0) + Ti_Mo(-1) → C_S–Ti_Mo(-1)", "binding_eV": {"HSE06": 0.11, "r2SCAN": -0.08, "r2SCAN_in_the_large_cell": -0.06}}, {"reaction": "C_S(0) + Ti_Mo(-2) → C_S–Ti_Mo(-2)", "binding_eV": {"HSE06": -0.09, "r2SCAN": -0.2, "r2SCAN_in_the_large_cell": -0.16}}], "by_fermi_level_in_HSE06": [{"fermi_level": "the valence band's top", "reaction": "C_S(0) + Ti_Mo(0) → C_S–Ti_Mo(0)", "binding_eV": {"HSE06": 0.21}}, {"fermi_level": "mid-gap", "reaction": "C_S(-1) + Ti_Mo(-2) → C_S–Ti_Mo(-1) + 2 e⁻", "binding_eV": {"HSE06": -0.08}}, {"fermi_level": "the conduction band's bottom", "reaction": "C_S(-2) + Ti_Mo(-2) → C_S–Ti_Mo(-2) + 2 e⁻", "binding_eV": {"HSE06": -0.92}}], "between_neutral_defects_in_HSE06": {"binding_eV": {"HSE06": 0.21}, "with_their_carriers_in_the_crystal": []}}, "stable_charges_in_HSE06": [0, -1, -2], "charge_transition_levels": [{"transition": "(0/-1)", "above_valence_band_eV": {"HSE06": 0.27, "r2SCAN": 0.1, "r2SCAN_in_the_large_cell": 0.08}, "below_conduction_band_in_HSE06_eV": 1.17}, {"transition": "(-1/-2)", "above_valence_band_eV": {"HSE06": 0.82, "r2SCAN": 0.56, "r2SCAN_in_the_large_cell": 0.49}, "below_conduction_band_in_HSE06_eV": 0.62}], "parts_alone": {"C_S": {"stable_charges_in_HSE06": [0, -1, -2], "charge_transition_levels": [{"transition": "(0/-1)", "above_valence_band_eV": {"HSE06": 0.63, "r2SCAN": 0.38, "r2SCAN_in_the_large_cell": 0.37}, "below_conduction_band_in_HSE06_eV": 0.8}, {"transition": "(-1/-2)", "above_valence_band_eV": {"HSE06": 1.41, "r2SCAN": 1.06, "r2SCAN_in_the_large_cell": 1.03}, "below_conduction_band_in_HSE06_eV": 0.03}]}, "Ti_Mo": {"stable_charges_in_HSE06": [0, -1, -2], "charge_transition_levels": [{"transition": "(0/-1)", "above_valence_band_eV": {"HSE06": 0.17, "r2SCAN": 0.08, "r2SCAN_in_the_large_cell": 0.09}, "below_conduction_band_in_HSE06_eV": 1.26}, {"transition": "(-1/-2)", "above_valence_band_eV": {"HSE06": 0.61, "r2SCAN": 0.44, "r2SCAN_in_the_large_cell": 0.39}, "below_conduction_band_in_HSE06_eV": 0.82}]}}, "states": [{"method": "HSE06", "charge": 0, "stable_for_fermi_levels_eV": [0.0, 0.27], "net_spin_μB": 0, "structure": "One C lies between the sites, with 1 S at 1.96 Å, 2 Mo at 1.98 Å and 1 Ti at 2.06 Å. One Ti lies on a 6-fold site of Mo, with 1 C at 2.06 Å and 5 S at 2.37 to 2.42 Å. A 3-fold site of S is empty, 1.09 Å from the C and 2.48 Å from the Ti. Those two atoms are 2.06 Å apart.", "energy_eV": {"HSE06": 3113.805}, "of_which_Kumagai_Oba_correction_eV": 0, "nearest_atoms": ["C 0.60 -0.35 0.21", "Ti -1.14 0.66 0.67", "S 0.51 -0.29 2.16", "Mo 0.52 -2.25 0.75", "Mo 2.21 0.68 0.75", "S -1.03 2.47 -0.85", "S -2.65 -0.34 -0.85", "S -1.06 2.51 2.20", "S -2.70 -0.33 2.20", "Mo -2.63 3.40 0.65", "Mo -4.26 0.59 0.65", "S 3.66 -0.29 -0.86", "S 2.08 -3.03 -0.85", "S -1.05 -3.05 -0.86", "S 2.13 2.43 -0.86", "Mo 0.57 3.39 0.68", "Mo -2.66 -2.18 0.68"]}, {"method": "HSE06", "charge": -1, "stable_for_fermi_levels_eV": [0.27, 0.82], "net_spin_μB": 1, "structure": "One Ti lies on a 6-fold site of Mo, with 1 C at 2.04 Å and 5 S at 2.37 to 2.42 Å. One C lies between the sites, with 1 S at 2.01 Å, 2 Mo at 2.01 Å and 1 Ti at 2.04 Å. A 3-fold site of S is empty, 2.51 Å from the Ti and 1.03 Å from the C. Those two atoms are 2.04 Å apart. Its largest moments, in μB, are 0.20 on Mo, 0.20 on Mo and 0.13 on Ti.", "energy_eV": {"HSE06": 3114.075}, "of_which_Kumagai_Oba_correction_eV": 0.245, "nearest_atoms": ["Ti -1.13 0.65 0.71", "C 0.57 -0.33 0.16", "S 0.54 -0.31 2.17", "Mo 2.23 0.64 0.75", "Mo 0.56 -2.25 0.76", "S -2.62 -0.34 -0.85", "S -1.01 2.44 -0.85", "S -2.67 -0.34 2.23", "S -1.04 2.49 2.22", "Mo -4.23 0.58 0.67", "Mo -2.62 3.38 0.67", "S 3.69 -0.32 -0.85", "S 2.12 -3.05 -0.85", "S -1.01 -3.05 -0.84", "S 2.14 2.40 -0.85", "Mo -2.63 -2.19 0.69", "Mo 0.58 3.37 0.69"]}, {"method": "HSE06", "charge": -2, "stable_for_fermi_levels_eV": [0.82, 1.44], "net_spin_μB": 0, "structure": "One Ti lies on a 6-fold site of Mo, with 1 C at 2.01 Å and 5 S at 2.37 to 2.41 Å. One C lies 0.99 Å from a 3-fold site of S, with 1 Ti at 2.01 Å, 2 Mo at 2.03 Å and 1 S at 2.06 Å. Those two atoms are 2.01 Å apart.", "energy_eV": {"HSE06": 3114.891}, "of_which_Kumagai_Oba_correction_eV": 0.768, "nearest_atoms": ["Ti -0.83 0.48 0.30", "C 0.83 -0.48 -0.30", "Mo 2.52 0.45 0.33", "Mo 0.87 -2.41 0.33", "S 0.84 -0.49 1.75", "S -2.30 -0.50 -1.27", "S -0.72 2.25 -1.28", "S -2.37 -0.50 1.82", "S -0.75 2.31 1.82", "Mo -3.93 0.41 0.25", "Mo -2.32 3.20 0.25", "Mo 0.87 3.19 0.26", "Mo -2.32 -2.35 0.27", "S -0.71 -3.21 -1.26", "S 2.42 2.22 -1.26", "S 4.00 -0.50 -1.27", "S 2.43 -3.22 -1.26"]}, {"method": "HSE06", "charge": -3, "stable_for_fermi_levels_eV": null, "net_spin_μB": 1, "structure": "One Ti lies on a 6-fold site of Mo, with 1 C at 2.06 Å, 5 S at 2.40 to 2.44 Å and 2 Mo at 3.10 Å. One C lies 0.62 Å from a 3-fold site of S, with 2 Mo at 2.01 Å, 1 Ti at 2.06 Å and 1 S at 2.61 Å. Those two atoms are 2.06 Å apart. Its largest moments, in μB, are 0.49 on C.", "energy_eV": {"HSE06": 3116.814}, "of_which_Kumagai_Oba_correction_eV": 1.577}, {"method": "HSE06", "charge": -4, "stable_for_fermi_levels_eV": null, "net_spin_μB": 0, "structure": "One C lies 0.59 Å from a 3-fold site of S, with 2 Mo at 1.97 Å and 1 Ti at 2.07 Å. One Ti lies on a 6-fold site of Mo, with 1 C at 2.07 Å, 5 S at 2.40 to 2.44 Å and 2 Mo at 3.03 to 3.04 Å. Those two atoms are 2.07 Å apart.", "energy_eV": {"HSE06": 3119.021}, "of_which_Kumagai_Oba_correction_eV": 2.5}], "search": {"charges_tried": [-6, -5, -4, -3, -2, -1, 0, 1, 2], "r2SCAN_relaxations_in_the_small_cell": 315, "r2SCAN_relaxations_in_the_main_cell": 23, "HSE06_relaxations": 9}, "host_crystal": {"lattice": "measured (Physical Review B 65, 0921051, 2002), with the atoms relaxed in r²SCAN", "primitive_cell_Å": ["3.1690 0.0000 0.0000", "-1.5845 2.7444 0.0000", "0.0000 0.0000 12.3240"], "atoms_Å": ["Mo 0.0000 1.8296 3.0810", "Mo 1.5845 0.9148 9.2430", "S 0.0000 1.8296 7.6898", "S 1.5845 0.9148 4.6342", "S 1.5845 0.9148 1.5278", "S 0.0000 1.8296 10.7962"], "static_permittivity_in_r2SCAN_xx_yy_zz": [14.9, 14.9, 6.0], "supercells": {"small": {"atoms": 72, "nearest_image_Å": 11}, "main": {"atoms": 120, "nearest_image_Å": 12.7, "matrix": [[4, 0, 0], [0, -1, -1], [3, 5, 0]], "k_point": [0.23, 0.27, 0.25]}, "large": {"atoms": 240, "nearest_image_Å": 17.6}}}, "run_times": ["search of many r²SCAN relaxations, four at a time, in the small cell, 13 runs (72 atoms): 710 to 1,953 s each on 16 vCPUs (AMD EPYC).", "r²SCAN relaxation, in the main cell, 30 runs: 61 to 340 s each on 8 vCPUs (AMD EPYC, Intel Xeon).", "HSE06 band edges, in the primitive cell (6 atoms): 14 s on 32 vCPUs (AMD EPYC).", "r²SCAN band edges, in the primitive cell, 2 runs (6 atoms): 10 s each on 32 vCPUs (AMD EPYC).", "HSE06 relaxation, in the main cell, 10 runs: 6 to 18 s each on one H100.", "r²SCAN relaxation, in the large cell: 50 s on 32 vCPUs (AMD EPYC).", "r²SCAN relaxation, in the large cell, 4 runs: 6 to 9 s each on one H100."]}